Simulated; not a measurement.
{"formula": "CaScAl2", "space_group": "P4/mmm", "property": "Bader charges", "method": {"name": "r²SCAN, with Bader's analysis of the density", "program": "our DFT code", "known_error": "In our tests on over 100 crystals, our DFT code's and VASP's mean charges of an element differed by 0.01 e in the median, and by about 0.3 e at most, in perchlorates, where our DFT code's match a calculation with all the electrons."}, "notes": ["A Bader charge is not an oxidation state: in a salt it's usually smaller, and in an alloy it also counts how the atoms share the space.", "Our own script averages the atoms' charges, and gives any maximum of the density on a bond between two like atoms of a non-metal or metalloid to those atoms.", "Electrons between the atoms, as in an electride, count as an atom's unless the density has a maximum there."], "structure": {"cell": {"a": 3.507, "c": 7.178}, "sites": [["Ca", "1a", 0, 0, 0], ["Sc", "1b", 0, 0, 0.5], ["Al", "2h", 0.5, 0.5, 0.2832]], "relaxed_in": "r²SCAN", "starting_structure": "a calculated one from the Alexandria database"}, "values": {"mean_charges_e": {"Ca": 1.24, "Sc": 1.32, "Al": -1.28}, "mean_basin_volumes_Å3": {"Ca": 14.8, "Sc": 12.9, "Al": 30.3}}, "ground_state": {"method": "r²SCAN", "program": "our DFT code", "energy_above_hull_meV_per_atom": 69, "magnetic_order": "none"}, "repeats": [{"of": "Bader's analysis", "report": ["The program critic2 divided VASP's r²SCAN density of our DFT code's structure among the atoms by Bader's method.", "Bader charges, in e, as each element's mean: Ca +1.24, Sc +1.30 and Al −1.27."]}], "run_times": {"this_property": ["Our DFT code, r²SCAN single point with Bader charges (4 atoms, 2,352 k-points): 9 s on 4 vCPUs (AMD EPYC)."]}}